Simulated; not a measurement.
{"formula": "Zr4Fe4Si7", "space_group": "I4/mmm", "property": "shifts of the vibrations at Γ with pressure", "method": {"name": "harmonic modes at Γ, from force constants by displacements in r²SCAN, in cells with 2% less and more volume, with the shape and atoms relaxed, in the same magnetic order", "program": "The DFT code, with our own scripts for the modes and their slopes", "known_error": "In our only test on a metal, Sb, the slope was nearly twice the measured one, while in 14 insulators without moments, half of 62 measured slopes, all under 10 cm⁻¹ per GPa, were met within 0.4."}, "notes": ["A Grüneisen parameter is −d ln ν/d ln V, and a slope is that times the frequency over the bulk modulus, both at zero pressure and 0 K.", "In our tests, two codes' Grüneisen parameters differed by up to 0.15 for lines above 170 cm⁻¹, and mostly by up to 0.4 for those from 90 to 150, and none under 90 was compared. For a line near 90 cm⁻¹ that pressure softens fast, they were −5.9 and −4.4.", "In our tests on 20 non-magnetic metals in r²SCAN, 1.5 times the k-points along each axis changed the highest line's Grüneisen parameter by 3% or less in 18, and by 10 and 14% in the other two.", "The k-points can move a metal's low modes far: in our tests a denser mesh raised one by half in one metal, and made a large imaginary one real in another.", "The remaining notes are on the crystal's structure and ground state.", "r²SCAN can give a metal moments that are too large, or that the real one lacks, and can choose the wrong order."], "caution": "Some of these results are doubtful; see the notes after them.", "values": {"highest_mode_slope_cm-1_per_GPa": 4.4, "highest_mode_gruneisen_parameter": 1.52, "least_gruneisen_parameter_of_modes_from_50_cm-1": 1.1, "modes": [{"frequency_cm-1": 123, "symmetry": "Eg", "allowed_in": "Raman", "gruneisen_parameter": 1.9, "slope_cm-1_per_GPa": 1.5, "kinetic_energy_and_motion": "Zr 61%, Si 21%, Fe 17%"}, {"frequency_cm-1": 125, "symmetry": "B1g", "allowed_in": "Raman", "gruneisen_parameter": 1.1, "slope_cm-1_per_GPa": 0.8, "kinetic_energy_and_motion": "Zr 65%, Si 20%"}, {"frequency_cm-1": 129, "symmetry": "B2u", "allowed_in": "neither Raman nor infrared", "gruneisen_parameter": 5.2, "slope_cm-1_per_GPa": 4.2, "kinetic_energy_and_motion": "Si 76%"}, {"frequency_cm-1": 130, "symmetry": "B1u", "allowed_in": "neither Raman nor infrared", "gruneisen_parameter": 1.6, "slope_cm-1_per_GPa": 1.3, "kinetic_energy_and_motion": "Fe 64%, Zr 20%, Si 16%"}, {"frequency_cm-1": 135, "symmetry": "A2g", "allowed_in": "neither Raman nor infrared", "gruneisen_parameter": 1.2, "slope_cm-1_per_GPa": 1.0, "kinetic_energy_and_motion": "Zr 45%, Fe 38%, Si 18%"}, {"frequency_cm-1": 140, "symmetry": "A2u", "allowed_in": "infrared", "gruneisen_parameter": 2.3, "slope_cm-1_per_GPa": 2.1, "kinetic_energy_and_motion": "Si 55%, Zr 28%, Fe 18%"}, {"frequency_cm-1": 141, "symmetry": "Eu", "allowed_in": "infrared", "gruneisen_parameter": 1.5, "slope_cm-1_per_GPa": 1.3, "kinetic_energy_and_motion": "Zr 51%, Fe 27%, Si 22%"}, {"frequency_cm-1": 147, "symmetry": "Eu", "allowed_in": "infrared", "gruneisen_parameter": 2.4, "slope_cm-1_per_GPa": 2.2, "kinetic_energy_and_motion": "Zr 86%"}, {"frequency_cm-1": 159, "symmetry": "Eg", "allowed_in": "Raman", "gruneisen_parameter": 1.6, "slope_cm-1_per_GPa": 1.6, "kinetic_energy_and_motion": "Si 54%, Fe 29%, Zr 17%"}, {"frequency_cm-1": 161, "symmetry": "A1g", "allowed_in": "Raman", "gruneisen_parameter": 2.5, "slope_cm-1_per_GPa": 2.5, "kinetic_energy_and_motion": "Zr 95%"}, {"frequency_cm-1": 167, "symmetry": "B2g", "allowed_in": "Raman", "gruneisen_parameter": 1.8, "slope_cm-1_per_GPa": 1.9, "kinetic_energy_and_motion": "Zr 74%, Si 16%"}, {"frequency_cm-1": 168, "symmetry": "B2u", "allowed_in": "neither Raman nor infrared", "gruneisen_parameter": 1.9, "slope_cm-1_per_GPa": 2.0, "kinetic_energy_and_motion": "Zr 64%, Si 35%"}, {"frequency_cm-1": 173, "symmetry": "Eg", "allowed_in": "Raman", "gruneisen_parameter": 2.52, "slope_cm-1_per_GPa": 2.8, "kinetic_energy_and_motion": "Si 52%, Zr 37%"}, {"frequency_cm-1": 173, "symmetry": "A2g", "allowed_in": "neither Raman nor infrared", "gruneisen_parameter": 1.1, "slope_cm-1_per_GPa": 1.2, "kinetic_energy_and_motion": "Zr 46%, Fe 41%"}, {"frequency_cm-1": 174, "symmetry": "Eu", "allowed_in": "infrared", "gruneisen_parameter": 1.34, "slope_cm-1_per_GPa": 1.5, "kinetic_energy_and_motion": "Zr 68%, Si 18%"}, {"frequency_cm-1": 182, "symmetry": "B1g", "allowed_in": "Raman", "gruneisen_parameter": 1.93, "slope_cm-1_per_GPa": 2.2, "kinetic_energy_and_motion": "Zr 92%"}, {"frequency_cm-1": 186, "symmetry": "A1g", "allowed_in": "Raman", "gruneisen_parameter": 2.04, "slope_cm-1_per_GPa": 2.4, "kinetic_energy_and_motion": "Zr 97%"}, {"frequency_cm-1": 186, "symmetry": "B2g", "allowed_in": "Raman", "gruneisen_parameter": 1.77, "slope_cm-1_per_GPa": 2.1, "kinetic_energy_and_motion": "Zr 98%"}, {"frequency_cm-1": 190, "symmetry": "B1u", "allowed_in": "neither Raman nor infrared", "gruneisen_parameter": 1.56, "slope_cm-1_per_GPa": 1.9, "kinetic_energy_and_motion": "Zr 67%, Fe 31%"}, {"frequency_cm-1": 194, "symmetry": "Eg", "allowed_in": "Raman", "gruneisen_parameter": 1.84, "slope_cm-1_per_GPa": 2.3, "kinetic_energy_and_motion": "Fe 55%, Zr 25%, Si 21%"}, {"frequency_cm-1": 196, "symmetry": "A2u", "allowed_in": "infrared", "gruneisen_parameter": 1.6, "slope_cm-1_per_GPa": 2.0, "kinetic_energy_and_motion": "Zr 53%, Si 29%, Fe 18%"}, {"frequency_cm-1": 198, "symmetry": "Eu", "allowed_in": "infrared", "gruneisen_parameter": 1.78, "slope_cm-1_per_GPa": 2.2, "kinetic_energy_and_motion": "Zr 80%"}, {"frequency_cm-1": 201, "symmetry": "A2g", "allowed_in": "neither Raman nor infrared", "gruneisen_parameter": 1.73, "slope_cm-1_per_GPa": 2.2, "kinetic_energy_and_motion": "Zr 91%"}, {"frequency_cm-1": 205, "symmetry": "A2u", "allowed_in": "infrared", "gruneisen_parameter": 1.77, "slope_cm-1_per_GPa": 2.3, "kinetic_energy_and_motion": "Si 45%, Fe 32%, Zr 23%"}, {"frequency_cm-1": 215, "symmetry": "Eu", "allowed_in": "infrared", "gruneisen_parameter": 1.58, "slope_cm-1_per_GPa": 2.2, "kinetic_energy_and_motion": "Fe 67%, Zr 24%"}, {"frequency_cm-1": 219, "symmetry": "B2g", "allowed_in": "Raman", "gruneisen_parameter": 1.41, "slope_cm-1_per_GPa": 2.0, "kinetic_energy_and_motion": "Fe 60%, Si 23%, Zr 17%"}, {"frequency_cm-1": 223, "symmetry": "B1g", "allowed_in": "Raman", "gruneisen_parameter": 1.35, "slope_cm-1_per_GPa": 1.9, "kinetic_energy_and_motion": "Fe 73%, Zr 21%"}, {"frequency_cm-1": 232, "symmetry": "Eg", "allowed_in": "Raman", "gruneisen_parameter": 1.74, "slope_cm-1_per_GPa": 2.6, "kinetic_energy_and_motion": "Fe 52%, Zr 31%, Si 17%"}, {"frequency_cm-1": 236, "symmetry": "B1u", "allowed_in": "neither Raman nor infrared", "gruneisen_parameter": 1.82, "slope_cm-1_per_GPa": 2.7, "kinetic_energy_and_motion": "Fe 95%"}, {"frequency_cm-1": 238, "symmetry": "A2g", "allowed_in": "neither Raman nor infrared", "gruneisen_parameter": 1.13, "slope_cm-1_per_GPa": 1.7, "kinetic_energy_and_motion": "Fe 71%, Si 19%"}, {"frequency_cm-1": 241, "symmetry": "Eg", "allowed_in": "Raman", "gruneisen_parameter": 1.49, "slope_cm-1_per_GPa": 2.3, "kinetic_energy_and_motion": "Fe 70%, Si 21%"}, {"frequency_cm-1": 248, "symmetry": "A1u", "allowed_in": "neither Raman nor infrared", "gruneisen_parameter": 1.8, "slope_cm-1_per_GPa": 2.8, "kinetic_energy_and_motion": "Fe 100%; stretches Fe–Si"}, {"frequency_cm-1": 249, "symmetry": "A2u", "allowed_in": "infrared", "gruneisen_parameter": 1.26, "slope_cm-1_per_GPa": 2.0, "kinetic_energy_and_motion": "Si 42%, Fe 41%, Zr 18%"}, {"frequency_cm-1": 251, "symmetry": "Eu", "allowed_in": "infrared", "gruneisen_parameter": 1.71, "slope_cm-1_per_GPa": 2.7, "kinetic_energy_and_motion": "Fe 63%, Si 32%"}, {"frequency_cm-1": 253, "symmetry": "A2u", "allowed_in": "infrared", "gruneisen_parameter": 1.26, "slope_cm-1_per_GPa": 2.0, "kinetic_energy_and_motion": "Si 60%, Fe 27%"}, {"frequency_cm-1": 257, "symmetry": "B1g", "allowed_in": "Raman", "gruneisen_parameter": 1.67, "slope_cm-1_per_GPa": 2.7, "kinetic_energy_and_motion": "Fe 62%, Si 24%"}, {"frequency_cm-1": 265, "symmetry": "A1g", "allowed_in": "Raman", "gruneisen_parameter": 1.5, "slope_cm-1_per_GPa": 2.5, "kinetic_energy_and_motion": "Fe 79%, Si 19%"}, {"frequency_cm-1": 274, "symmetry": "B2u", "allowed_in": "neither Raman nor infrared", "gruneisen_parameter": 1.56, "slope_cm-1_per_GPa": 2.7, "kinetic_energy_and_motion": "Fe 49%, Si 38%; stretches Fe–Si"}, {"frequency_cm-1": 279, "symmetry": "Eu", "allowed_in": "infrared", "gruneisen_parameter": 1.24, "slope_cm-1_per_GPa": 2.2, "kinetic_energy_and_motion": "Si 85%"}, {"frequency_cm-1": 285, "symmetry": "A1g", "allowed_in": "Raman", "gruneisen_parameter": 1.11, "slope_cm-1_per_GPa": 2.0, "kinetic_energy_and_motion": "Si 99%"}, {"frequency_cm-1": 295, "symmetry": "Eu", "allowed_in": "infrared", "gruneisen_parameter": 1.37, "slope_cm-1_per_GPa": 2.6, "kinetic_energy_and_motion": "Si 80%, Fe 16%"}, {"frequency_cm-1": 302, "symmetry": "Eg", "allowed_in": "Raman", "gruneisen_parameter": 1.81, "slope_cm-1_per_GPa": 3.5, "kinetic_energy_and_motion": "Si 74%, Fe 18%; stretches Fe–Si"}, {"frequency_cm-1": 303, "symmetry": "B2u", "allowed_in": "neither Raman nor infrared", "gruneisen_parameter": 1.92, "slope_cm-1_per_GPa": 3.7, "kinetic_energy_and_motion": "Si 51%, Fe 38%; stretches Fe–Si"}, {"frequency_cm-1": 303, "symmetry": "A2u", "allowed_in": "infrared", "gruneisen_parameter": 1.87, "slope_cm-1_per_GPa": 3.6, "kinetic_energy_and_motion": "Si 77%, Fe 16%; stretches Fe–Si"}, {"frequency_cm-1": 311, "symmetry": "B1g", "allowed_in": "Raman", "gruneisen_parameter": 1.45, "slope_cm-1_per_GPa": 2.9, "kinetic_energy_and_motion": "Si 59%, Fe 35%"}, {"frequency_cm-1": 315, "symmetry": "B1u", "allowed_in": "neither Raman nor infrared", "gruneisen_parameter": 1.8, "slope_cm-1_per_GPa": 3.6, "kinetic_energy_and_motion": "Si 78%; stretches Fe–Si"}, {"frequency_cm-1": 315, "symmetry": "Eu", "allowed_in": "infrared", "gruneisen_parameter": 1.68, "slope_cm-1_per_GPa": 3.4, "kinetic_energy_and_motion": "Si 85%"}, {"frequency_cm-1": 317, "symmetry": "B2g", "allowed_in": "Raman", "gruneisen_parameter": 1.8, "slope_cm-1_per_GPa": 3.6, "kinetic_energy_and_motion": "Si 88%; stretches Fe–Si"}, {"frequency_cm-1": 323, "symmetry": "Eg", "allowed_in": "Raman", "gruneisen_parameter": 1.44, "slope_cm-1_per_GPa": 3.0, "kinetic_energy_and_motion": "Si 89%"}, {"frequency_cm-1": 325, "symmetry": "A2u", "allowed_in": "infrared", "gruneisen_parameter": 1.82, "slope_cm-1_per_GPa": 3.8, "kinetic_energy_and_motion": "Si 67%, Fe 21%; stretches Fe–Si"}, {"frequency_cm-1": 325, "symmetry": "A2g", "allowed_in": "neither Raman nor infrared", "gruneisen_parameter": 1.8, "slope_cm-1_per_GPa": 3.7, "kinetic_energy_and_motion": "Si 89%; stretches Fe–Si"}, {"frequency_cm-1": 338, "symmetry": "Eu", "allowed_in": "infrared", "gruneisen_parameter": 1.88, "slope_cm-1_per_GPa": 4.0, "kinetic_energy_and_motion": "Si 84%; stretches Fe–Si"}, {"frequency_cm-1": 338, "symmetry": "Eg", "allowed_in": "Raman", "gruneisen_parameter": 1.97, "slope_cm-1_per_GPa": 4.2, "kinetic_energy_and_motion": "Si 50%, Fe 45%; stretches Fe–Si"}, {"frequency_cm-1": 349, "symmetry": "B2g", "allowed_in": "Raman", "gruneisen_parameter": 1.67, "slope_cm-1_per_GPa": 3.7, "kinetic_energy_and_motion": "Si 89%; stretches Fe–Si"}, {"frequency_cm-1": 350, "symmetry": "A1g", "allowed_in": "Raman", "gruneisen_parameter": 1.76, "slope_cm-1_per_GPa": 3.9, "kinetic_energy_and_motion": "Si 82%, Fe 16%"}, {"frequency_cm-1": 350, "symmetry": "Eu", "allowed_in": "infrared", "gruneisen_parameter": 1.67, "slope_cm-1_per_GPa": 3.7, "kinetic_energy_and_motion": "Si 81%; stretches Fe–Si"}, {"frequency_cm-1": 385, "symmetry": "B2g", "allowed_in": "Raman", "gruneisen_parameter": 1.95, "slope_cm-1_per_GPa": 4.8, "kinetic_energy_and_motion": "Si 82%, Fe 17%; stretches Fe–Si"}, {"frequency_cm-1": 387, "symmetry": "A1g", "allowed_in": "Raman", "gruneisen_parameter": 2.24, "slope_cm-1_per_GPa": 5.5, "kinetic_energy_and_motion": "Si 98%; stretches Si–Si"}, {"frequency_cm-1": 390, "symmetry": "Eu", "allowed_in": "infrared", "gruneisen_parameter": 1.9, "slope_cm-1_per_GPa": 4.7, "kinetic_energy_and_motion": "Si 81%, Fe 16%; stretches Fe–Si"}, {"frequency_cm-1": 400, "symmetry": "A2g", "allowed_in": "neither Raman nor infrared", "gruneisen_parameter": 1.93, "slope_cm-1_per_GPa": 4.9, "kinetic_energy_and_motion": "Si 77%, Fe 19%; stretches Fe–Si"}, {"frequency_cm-1": 403, "symmetry": "B1g", "allowed_in": "Raman", "gruneisen_parameter": 1.72, "slope_cm-1_per_GPa": 4.4, "kinetic_energy_and_motion": "Si 89%; stretches Fe–Si"}, {"frequency_cm-1": 411, "symmetry": "A2g", "allowed_in": "neither Raman nor infrared", "gruneisen_parameter": 1.77, "slope_cm-1_per_GPa": 4.6, "kinetic_energy_and_motion": "Si 82%; stretches Fe–Si"}, {"frequency_cm-1": 422, "symmetry": "Eu", "allowed_in": "infrared", "gruneisen_parameter": 1.67, "slope_cm-1_per_GPa": 4.5, "kinetic_energy_and_motion": "Si 79%, Fe 19%; stretches Fe–Si"}, {"frequency_cm-1": 439, "symmetry": "B1g", "allowed_in": "Raman", "gruneisen_parameter": 1.38, "slope_cm-1_per_GPa": 3.9, "kinetic_energy_and_motion": "Si 96%; stretches Si–Si"}, {"frequency_cm-1": 454, "symmetry": "A1g", "allowed_in": "Raman", "gruneisen_parameter": 1.52, "slope_cm-1_per_GPa": 4.4, "kinetic_energy_and_motion": "Si 95%; stretches Si–Si"}], "bulk_modulus_GPa": 157, "percent_change_of_axes_for_1_percent_of_volume": {"a": 0.32, "c": 0.37}}, "structure": {"cell": {"a": 13.122, "c": 4.996}, "sites": [["Zr", "8h", 0.3632, 0.3632, 0], ["Zr", "8i", 0.1973, 0, 0], ["Fe", "16k", 0.1478, 0.6478, 0.25], ["Si", "4e", 0, 0, 0.2489], ["Si", "8h", 0.2103, 0.2103, 0], ["Si", "8i", 0.4098, 0, 0], ["Si", "8j", 0.201, 0.5, 0]], "relaxed_in": "r²SCAN", "starting_structure": "a measured one from the Crystallography Open Database"}, "ground_state": {"method": "r²SCAN", "program": "dft", "energy_above_hull_meV_per_atom": 0, "magnetic_order": "antiferromagnetic"}, "notes_on_the_results": {"notes": ["If it's really a metal, free electrons largely hide the infrared lines.", "A separate calculation of its harmonic spectrum, by frozen waves, found no imaginary mode at its own wavevectors."]}, "run_times": {"this_property": ["r²SCAN relaxation in a fixed cell, 5 runs (60 atoms, 108 k-points, spin-polarised): from 2.6 min (2 steps) to 3.8 min (4 steps) on 16 vCPUs (AMD EPYC), summing to 17 min.", "r²SCAN finite-difference Γ-point phonons with their ground state, 3 runs (60 atoms, 108 k-points, spin-polarised): 6.0 to 14 h each on 16 vCPUs, summing to 27 h.", "Together these used 436 vCPU-hours."]}}